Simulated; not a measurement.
{"film": "amorphous InGaZnO₄", "defect": "one added H", "method": "Plane-wave PAW DFT in VASP 6.6.1, with the potentials In_d, Ga_d_GW, Zn, O and H, at 450 eV, in a periodic amorphous cell of about 72 metal atoms, made self-consistent at the one k-point (¼, ¼, ¼). Each run begins with a rough one in PBEsol, which in a charged cell gives a BRMIX warning, as it starts from neutral atoms. Every run is a single point at a structure that r²SCAN relaxed in our DFT code, in a cell that a learned potential had quenched. A defect's structure is a minimum from a search about one site. It needn't be the lowest there, nor its charge the stable one. The cell has one defect for about 100 O, and a uniform background cancels any charge. Its O are matched to the perfect film's by the least movement, which also names any vacant site, and a distance from the defect is from the nearest of that site and its H. The O K edge is the absorption of X-rays by one O's 1s electron, in the dipole approximation, as the mean of three polarisations. The cell is made self-consistent, without spin, with a whole 1s electron or half of one taken from that O and from the cell, in the meta-GGA r²SCAN or LAK. With that density held, the empty levels are found at four special k-points. A line's energy is its level, plus the cost in total energy of the whole hole in the same functional, plus one constant for each method, which puts crystalline ZnO's highest peak at 537.6 eV, the median of seven published spectra, which span 1.1 eV. Lines are Gaussians, 1 eV wide at half height, and there are no vibrations or excitations of a second electron. Everything is for 528 to 548 eV. The edge is where the cross-section first reaches 0.25 Mb, the mean energy is weighted by it, and a peak is a maximum that stands out by 3% of the highest. An initial-state shift is the depth of r²SCAN's 1s level with no hole, less the mean in the perfect cell. For that, the levels of the half of the atoms that lie furthest from the defect are aligned with the perfect cell's. The O is the hydroxyl's, or at a vacancy the one within 4 Å whose level the vacancy changes most, up or down. It's compared with the O at the same site of the perfect film. A film's spectrum would be the mean over all its O. The initial-state shifts aren't corrected for the charged defect's periodic images or background. In, Ga and Zn count as bonded to O within 2.65, 2.35 and 2.5 Å, and to H within 2.45, 2.2 and 2.25, and H to O within 1.3.", "film's_making": "The film is modelled by 8 cubic, periodic and stoichiometric cells of 168 atoms, with no surface and no hydrogen of their own. A learned potential cooled each from a melt, at 10 K/ps from 1,900 to 700 K, at no pressure. r²SCAN relaxed the cells to zero pressure, though a cube keeps a shear stress of about 1 GPa, and aged them: it put a vacancy (neutral, and +2) or a proton at each O, or a hydride beside each metal atom, relaxed, undid that and relaxed again, and kept any form that was over 0.04 eV lower with no O–O or metal–metal bond. A wider search can still find lower ones. A sputtered or ALD film isn't made so, and its structure may differ.", "known_errors": "At three sites in r²SCAN with a whole hole, a 3×3×3 mesh in place of the four k-points changed the cross-section by 1% on average, and moved the edge and peaks by at most 0.1 eV, though a faint peak can come or go. No larger cell was tried, and no second code has repeated a spectrum.", "lab_check": "Six measured peaks of crystalline β-Ga₂O₃, In₂O₃ and Mg(OH)₂ were compared with our nearest ones. On the scale that we had fixed beforehand, from the highest peaks of ZnO and MgO, r²SCAN's with a whole hole were 1.0 eV off on average, or 30% of the peaks' spacing, which misses our bar of 15%. That matched different peaks of MgO, so after seeing the spectra we set the scale here on ZnO alone. On it the miss is 0.5 eV (15%) with a whole hole in either functional, which is no fresh test. Half a hole does as well on the oxides, but gives no separate first peak in the hydroxide. The heights weren't checked, and we found no measured spectrum of a film like these or of a defect.", "series": "O K edges: added H atoms in amorphous InGaZnO₄", "cell": {"name": "cell 5, site 80", "atoms_with_no_defect": "In24 Ga24 Zn24 O96", "side_Å": 12.84, "film's_density_g/cm³": 5.84}, "charge": "+1", "hydrogen_is": "a hydroxyl", "atoms_within_4_Å_of_the_defect_or_described_below,_by_their_numbers_in_this_cell,_xyz_in_Å": "H 168: 0.00 0.00 0.00; O 114: -0.51 0.12 -0.84; O 86: 0.56 0.38 1.56; Ga 47: -2.23 -0.58 -0.60; Ga 39: -0.85 -0.61 2.22; In 6: 0.20 2.35 0.84; In 7: 1.06 0.62 -2.31; O 84: 1.69 2.02 -0.71; O 155: -2.44 -0.32 1.25; O 163: 2.68 -0.63 -1.47; Zn 69: 3.17 0.84 -0.16; O 118: -2.08 -2.41 -0.91; O 150: -1.39 3.03 -0.34; O 140: -0.59 -2.38 2.43; O 126: 0.01 -0.89 -3.36; Zn 71: 2.34 0.25 2.76; O 80: 3.38 -0.46 1.24; O 132: 0.16 2.49 -2.95; O 147: -3.68 0.36 -1.25; O 152: -1.04 2.89 2.47; Zn 62: -0.68 -3.58 -1.51", "O": "atom 114", "is": "a hydroxyl's O", "neighbours_(and_how_many_O_each_metal_has)": "Ga at 1.87 Å (4 O), In at 2.21 Å (6 O); H at 0.991 Å", "from_the_defect_Å": 0.99, "in_the_perfect_film": "Ga at 1.81 Å (4 O), In at 2.12 Å (6 O), In at 2.32 Å (6 O)", "moved_from_there_Å": 0.43, "initial-state_shift_in_r²SCAN_eV": 0.76, "of_which_the_change_from_the_perfect_film_eV": 1.34, "absorption_in_the_perfect_film": {"cross-section_in_Mb_at_every_0.5_eV_from_528_eV": {"r²SCAN, whole hole": "0.00 0.00 0.00 0.00 0.01 0.04 0.12 0.25 0.43 0.63 0.84 0.90 0.78 0.73 0.77 0.66 0.52 0.51 0.62 0.81 0.90 0.80 0.71 0.66 0.59 0.51 0.45 0.40 0.38 0.40 0.42 0.39 0.36 0.40 0.44 0.44 0.42 0.40 0.37 0.35 0.32", "r²SCAN, half a hole": "0.00 0.00 0.00 0.01 0.03 0.08 0.16 0.26 0.38 0.57 0.77 0.84 0.84 0.90 0.87 0.70 0.59 0.55 0.65 0.92 1.03 0.97 0.93 0.88 0.79 0.70 0.60 0.51 0.48 0.50 0.48 0.45 0.47 0.50 0.49 0.50 0.49 0.47 0.43 0.39 0.35", "LAK, whole hole": "0.00 0.00 0.00 0.00 0.01 0.05 0.13 0.27 0.45 0.63 0.83 0.89 0.79 0.77 0.77 0.62 0.48 0.47 0.60 0.78 0.84 0.75 0.67 0.63 0.57 0.51 0.45 0.40 0.38 0.41 0.43 0.38 0.35 0.40 0.44 0.43 0.42 0.39 0.36 0.33 0.30"}, "peaks_in_eV_(and_Mb)": {"r²SCAN, whole hole": "533.3 (0.91), 534.9 (0.77), 537.9 (0.90), 542.9 (0.42), 545.1 (0.44)", "r²SCAN, half a hole": "534.7 (0.91), 537.9 (1.04), 544.6 (0.50)", "LAK, whole hole": "533.4 (0.90), 537.9 (0.84), 542.9 (0.43), 545.1 (0.44)"}, "edge_eV": {"r²SCAN, whole hole": 531.5, "r²SCAN, half a hole": 531.47, "LAK, whole hole": 531.44}, "mean_energy_eV": {"r²SCAN, whole hole": 538.62, "r²SCAN, half a hole": 538.87, "LAK, whole hole": 538.58}}, "absorption_with_the_defect": {"cross-section_in_Mb_at_every_0.5_eV_from_528_eV": {"r²SCAN, whole hole": "0.00 0.00 0.00 0.00 0.00 0.00 0.00 0.00 0.01 0.03 0.10 0.23 0.40 0.56 0.70 0.80 0.97 1.17 1.02 0.77 0.81 1.05 1.25 1.23 1.17 1.00 0.78 0.64 0.57 0.50 0.43 0.40 0.38 0.34 0.30 0.28 0.30 0.33 0.33 0.32 0.31", "r²SCAN, half a hole": "0.00 0.00 0.00 0.00 0.00 0.00 0.00 0.00 0.02 0.06 0.12 0.20 0.29 0.42 0.54 0.64 0.78 0.87 0.80 0.67 0.66 0.79 1.04 1.30 1.39 1.35 1.27 1.14 1.00 0.84 0.73 0.67 0.60 0.47 0.38 0.37 0.40 0.40 0.37 0.36 0.36", "LAK, whole hole": "0.00 0.00 0.00 0.00 0.00 0.00 0.00 0.00 0.01 0.03 0.09 0.22 0.38 0.54 0.69 0.82 0.99 1.19 1.04 0.76 0.77 1.01 1.21 1.18 1.10 0.99 0.79 0.64 0.56 0.51 0.44 0.40 0.38 0.35 0.31 0.28 0.29 0.33 0.34 0.32 0.31"}, "peaks_in_eV_(and_Mb)": {"r²SCAN, whole hole": "536.6 (1.17), 539.1 (1.26)", "r²SCAN, half a hole": "536.5 (0.88), 540.0 (1.39)", "LAK, whole hole": "536.6 (1.20), 539.1 (1.23)"}, "edge_eV": {"r²SCAN, whole hole": 533.56, "r²SCAN, half a hole": 533.8, "LAK, whole hole": 533.6}, "mean_energy_eV": {"r²SCAN, whole hole": 539.5, "r²SCAN, half a hole": 540.27, "LAK, whole hole": 539.51}}, "change_from_the_perfect_film_eV": {"edge": {"r²SCAN, whole hole": 2.05, "r²SCAN, half a hole": 2.33, "LAK, whole hole": 2.16}, "mean energy": {"r²SCAN, whole hole": 0.87, "r²SCAN, half a hole": 1.4, "LAK, whole hole": 0.93}}, "run_times": ["r²SCAN ground state, with core levels and field gradients, in VASP, 2 runs (168 to 169 atoms): 502 to 713 s each on 16 vCPUs (AMD EPYC, Intel Xeon).", "r²SCAN single point with a core hole, and its absorption at that density, in VASP, 2 runs (168 to 169 atoms): 1,465 to 1,818 s each on 16 vCPUs (Intel Xeon).", "r²SCAN single point with half a core hole, and its absorption at that density, in VASP, 2 runs (168 to 169 atoms): 1,950 to 2,201 s each on 16 vCPUs (AMD EPYC, Intel Xeon).", "LAK single point with a core hole, and its absorption at that density, in VASP, 2 runs (168 to 169 atoms): 2,229 to 3,052 s each on 16 vCPUs (AMD EPYC, Intel Xeon).", "LAK ground state, with core levels and field gradients, in VASP, 2 runs (168 to 169 atoms): 606 to 1,175 s each on 16 vCPUs (AMD EPYC)."]}